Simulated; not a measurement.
{"formula": "In6MoO12", "space_group": "R-3", "property": "point defect", "of": {"defect": "In on Mo's site"}, "method": {"name": "HSE06 supercell at one k-point, with the atoms held where r²SCAN left them after a search in PBEsol, and corrected for its size", "program": "VASP 6.6.1, with our DFT code for the band gap and the permittivities, and pydefect 0.10.1 for the correction"}, "notes": ["Charges from +1 to −3 were calculated, in a supercell of 76 atoms whose images lie 9.5 Å apart. There, at one mean-value k-point, away from Γ, VASP relaxed 19 defect structures with PBEsol, and then, with r²SCAN, the best at each charge that the defect held. A relaxation stops, often at its first step in the second functional, once it is predicted to gain under 4 meV more in the first or 8 meV in the second, and that gain is counted. One that runs out of steps may have up to 50 meV left. The size correction (after Kumagai and Oba) uses a static permittivity of 21 to 99 by axis.", "VASP then ran HSE06 on six of the defect's structures and on the perfect cell, with the atoms held. Those are the states that were stable in r²SCAN or might become so, and the hybrid hasn't tested any other charge. The valence-band top is the perfect cell's highest level, moved by r²SCAN's step from its k-point to the true top, and the gap of 3.7 eV is HSE06's by our DFT code.", "This In has no valence electron left to give once the defect's charge is −3, so at +1 the further holes are on the host's atoms. Only the nearest neighbours are listed, so longer bonds may be left out.", "The remaining notes are on the crystal's structure and ground state.", "The gap in r²SCAN is typically 20 to 30% too narrow, by our tests."], "caution": "Some of these results are doubtful; see the notes after them.", "structure": {"cell": {"a": 9.508, "c": 8.951}, "sites": [["In", "18f", 0.0336, 0.2497, 0.6445], ["Mo", "3a", 0, 0, 0], ["O", "18f", 0.0172, 0.1768, 0.8814], ["O", "18f", 0.0195, 0.2187, 0.3946]], "relaxed_in": "r²SCAN", "starting_structure": "a calculated one from the Alexandria database"}, "values": {"host_band_gap_eV": 3.67, "stable_charges": [1, 0, -3], "transition_levels": [{"charges": "+1/0", "above_valence_band_eV": 0.12, "below_conduction_band_eV": 3.55}, {"charges": "0/-3", "above_valence_band_eV": 1.03, "below_conduction_band_eV": 2.64}]}, "ground_state": {"method": "r²SCAN", "program": "our DFT code", "energy_above_hull_meV_per_atom": 32, "magnetic_order": "none"}, "notes_on_the_results": {"notes": ["As the Fermi level rises through the gap, the defect's charge goes from +1 to 0, then −3. (+1/0) lies 0.12 eV above the valence-band top and 3.55 eV below the conduction-band bottom. (0/−3) lies 1.03 eV above the valence-band top and 2.64 eV below the conduction-band bottom. It takes more than one electron at once (negative U), and there the charge −1 lies 0.74 eV higher and −2 lies 0.26 eV higher.", "Counting from the valence-band top, the study from r²SCAN's energies, in the same gap, has (+1/0) at 0.78 eV; (0/−2) at 1.01 eV; (−2/−3) at 1.04 eV. Not all of that study's levels are settled.", "At a charge of −3, it has 6 O at 2.16 Å, where Mo had 6 O at 1.92 Å. At a charge of 0, with one unpaired electron and 78% of the atoms' spin on three O, it has 6 O at 2.04 to 2.41 Å, where Mo had 6 O at 1.92 Å, and lies 0.3 Å off the site, and one O atom has moved 1.7 Å off its site, and two O have formed a bond of 1.43 Å. At a charge of +1, it has 6 O at 2.03 to 2.44 Å, where Mo had 6 O at 1.92 Å, and lies 0.4 Å off the site, and one O atom has moved 1.8 Å off its site, and two O have formed a bond of 1.39 Å.", "At a charge of 0, HSE06 leaves a force of 1.5 eV/Å, net of any in the perfect cell, on an atom, so that state might gain up to some tenths of an eV by relaxing.", "In the study in r²SCAN, the last hole at a charge of +1 is bound hardly more deeply, if at all, than one that traps itself in the perfect crystal, which gains 0.85 eV with its self-interaction avoided. So it may belong or pass to the host, and that charge may not be stable. In such a compound of Mo, HSE06's gap may be too wide as well as too narrow, and the levels' depths err with it."], "on_the_method": {"known_error": "This sort of defect wasn't checked systematically, but donors' levels deeper than 0.1 eV were 0.3 eV from measured ones on average, and anion vacancies' 0.5 eV."}}, "run_times": {"this_property": ["Our DFT code, r²SCAN single point (19 atoms, 54 k-points): 9 s on 4 vCPUs (Intel Xeon 6975P-C).", "Our DFT code, HSE06 single point with band energies (19 atoms, 54 k-points, bands at 3 k-points): 57 s on 16 vCPUs (AMD EPYC).", "Our DFT code, r²SCAN single point with band energies (19 atoms, 100 k-points, bands at 4 k-points): 5 s on 16 vCPUs (Intel Xeon).", "Our DFT code, r²SCAN DFPT Γ-point phonons, permittivity and Born charges with their ground state (19 atoms, 81 k-points, further k-points of its own for the field's response): 62 s on 16 vCPUs (AMD EPYC).", "Our DFT code, r²SCAN DFPT Γ-point phonons with their ground state (19 atoms, 275 k-points): 84 s on 16 vCPUs (AMD EPYC).", "pydefect, finite-size charge corrections, 33 runs: 2 to 4 s each on 4 vCPUs, summing to 81 s.", "Its runs, timed or not, include those on the perfect crystal, and the semilocal search for the defect's structures."]}}